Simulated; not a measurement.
{"formula": "GaAl2CrS6", "space_group": "C2/c", "property": "effective masses", "method": {"name": "r²SCAN without spin–orbit coupling or phonons, as the bare bands' conductivity masses, averaged over each edge's carriers at 300 K", "program": "The DFT code and BoltzTraP2 26.3.1", "known_error": "We have no test on magnets, whose masses depend strongly on the functional."}, "notes": ["A carrier's mass is the harmonic mean over directions.", "The distance to the next band is the least at one k-point, among the states within 0.1 eV of the edge.", "A density-of-states mass is that of one band with both spins which would hold as many carriers.", "The moments are held in their order, which a real crystal may have lost at 300 K. Another order, even of nearly the same energy, can halve or double a heavy mass.", "Coordinates of k are in the reciprocal axes of the conventional cell.", "The remaining notes are on the crystal's structure and ground state.", "r²SCAN can choose the wrong magnetic order, or give one to a crystal that really has none."], "caution": "The crystal's structure or ground state is in some doubt; see the notes after the results.", "values": {"electron_mass_mₑ": 1.5, "electron_masses_by_direction_mₑ": {"at 9° from c": 1.1, "along b": 1.6, "at 9° from the normal to the bc plane": 2.0}, "electron_density_of_states_mass_mₑ": 2.4, "effective_density_of_conduction_states_at_300_K_per_cm3": 9.5e+19, "conduction_bottom_at": "near k = (0.67, 0, −0.33)", "distance_to_the_next_conduction_band_of_its_spin_eV": 0.08, "distance_to_the_conduction_bottom_of_the_other_spin_eV": 0.03, "hole_mass_mₑ": 1.6, "hole_masses_by_direction_mₑ": {"at 12° from a": 0.96, "along b": 1.8, "at 12° from the normal to the ab plane": 3.0}, "hole_density_of_states_mass_mₑ": 1.7, "effective_density_of_valence_states_at_300_K_per_cm3": 5.6e+19, "valence_top_at": "zone-boundary point k = (1, 0, 0)", "distance_to_the_next_valence_band_of_its_spin_eV": 0.2, "distance_to_the_valence_top_of_the_other_spin_eV": 0.01}, "structure": {"cell": {"a": 11.689, "b": 10.721, "c": 6.199, "beta": 100.99}, "sites": [["Ga", "4e", 0, 0.2355, 0.25], ["Al", "8f", 0.1871, 0.0927, 0.7997], ["Cr", "4e", 0, 0.5885, 0.25], ["S", "8f", 0.1106, 0.4149, 0.1216], ["S", "8f", 0.1201, 0.2632, 0.6064], ["S", "8f", 0.1309, 0.0853, 0.124]], "relaxed_in": "r²SCAN", "starting_structure": "a calculated one from the Alexandria database"}, "ground_state": {"method": "r²SCAN", "program": "dft", "energy_above_hull_meV_per_atom": 82, "magnetic_order": "ferromagnetic", "kind_of_order_is_decided_in_this_method": false}, "notes_on_the_results": {"notes": ["The remaining notes are on the crystal's structure and ground state.", "The magnetic order is undecided, since the lowest states are too close to rank with confidence.", "Without a U, the gap in r²SCAN of a compound with moments on an open d shell can be several times too narrow."]}, "run_times": {"this_property": ["r²SCAN single point with band energies, 7 runs (20 atoms, 128 k-points, spin-polarised): from 20 s (bands at 1 k-point) to 62 s (bands at 262 k-points) on 16 vCPUs (AMD EPYC), summing to 5.2 min.", "BoltzTraP2, band interpolation and Boltzmann transport (20 atoms, 12 bands, 825 irreducible k-points): 24 s on 4 vCPUs (AMD EPYC).", "Together these used 85 vCPU-minutes."]}}